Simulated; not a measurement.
{"material": "amorphous SiO₂/largely crystalline HfO₂ with an oxide layer of Li, at 10.9×10¹⁴ cations/cm²", "family": "thinner and thicker dipole layers between amorphous silica and largely crystalline hafnia", "design": {"dopant": "Li", "codopant": null, "share": 50, "cations": 12}, "added_cations_1e14_per_cm2": {"Li": 10.88}, "method": "Learned potentials made this structure. NEP89 quenched the two films, and PET-MAD relaxed them, and then, with every mass set to 25 u, melted the middle of the stack at 5000 K, held it at 3200 K for 4.5 ps, cooled it to 1400 K in 9 ps and then to 100 K, and relaxed it. r²SCAN at 500 eV (PAW, Γ point, dipole correction) then relaxed it for up to 12 steps, towards 0.12 eV/Å. Atoms tagged 0 stayed where the potentials put them, and those tagged 2 moved as one body. The undoped stacks' and crystalline oxides' values were calculated beforehand in the DFT code, with the same PAW files. A threshold shift is the vacuum step of a blank, which is the same stack with a layer of HfO₂, less this stack's. The blank's layer has as many cations as this one. What HSE06 adds to the blank is taken from a blank with eight. No cell was tested for whether bonds still join the silica to the hafnia.", "check_against_measurements": "At this dose the method failed its check. With La, Al and Y, mean shifts from the blank were 0.37 V off, where predicting no shift gives 0.29, though the three came out in the measured order. From the stack with no layer, which wasn't the check's zero, they were 0.20 V off. The measured values were interpolated or scaled from other doses, and the other elements and quantities are unchecked at this one. No measured shift was compared for Li.", "limits": "There is no silicon channel, gate metal or fixed charge, and the layer was put at the interface by hand. The potentials have no explicit long-range electrostatics. PET-MAD's energies favour large dipoles more than r²SCAN's do, so it probably exaggerates differences between layers. The slab's free faces can set its gap. The melt's height is fixed by an assumed volume for each oxide, which the added thickness mostly repeats.", "note": "This is one small glass. Its step scatters from glass to glass by 0.6 to 1.2 V, depending on the layer, so only the mean of many is a prediction. A state's shares are as the DFT code divides it among the atoms, and another division would give other shares.", "zero_of_the_shifts": "The blank only adds HfO₂ to HfO₂, which should shift nothing, yet its vacuum step lies 0.41 ± 0.05 V from that of the stack with no layer, for an unknown cause. So the zero of these shifts is unsure by about that much, and those from the blank were mostly more negative than the measured ones.", "threshold_shift_of_all_cells_V": {"mean": -1.073, "standard_error": 0.085, "cells": 125, "mean_from_the_stack_with_no_layer": -0.671}, "r2SCAN": {"vacuum_step_hafnia_less_silica_eV": 0.812, "slab_gap_eV": 3.467, "highest_filled_state_shares": {"Si": 0.0, "O": 0.95, "Hf": 0.04, "Li": 0.01}, "lowest_empty_state_shares": {"Si": 0.31, "O": 0.66, "Hf": 0.0, "Li": 0.03}, "threshold_shift_V": -2.265, "largest_force_left_eV_per_angstrom": 0.098, "dopants": {"Li": {"effective_coordination_number": 3.14, "oxygen_bond_angstrom": 1.948, "share_of_its_oxygens_on_Si": 0.67, "share_of_its_oxygens_on_Hf": 0.64}}, "Si_O_Si_bridges": 39, "oxygens_on_one_Si": 18, "O_O_bonds": 0}, "structure_from_the_learned_potentials": {"cell_angstrom": [10.5, 10.5, 28.0], "elements": "Si O Si O O O O O O Si O O Si O O O Si O O O Si O O O Si O O O O O Si O Si Si Si Si Si Si O O O O O Si Si O O O Si O O Si O Si Si O O Si O Si O O O O Si O O O O O Si O O O O Hf O O O O Hf O O Hf O Hf Hf O O O O O Hf O Hf O Hf O Hf Hf Hf O Hf O Hf O Hf O Hf O O Hf O O Hf O Hf O O O O O O Hf Hf Hf Hf O O O O Hf O O O O O O O O O Hf O O O O Li Li Li Li Li O O Li Li Li O Li Li Li Li O", "tags": "110101100111101110000000111110101111000111001001001010011001101110010001122221121222121211112112111212122211222112112211121112211222222211112212111111111111111111", "positions_angstrom": [[2.397, 4.563, 15.451], [9.479, 8.898, 15.52], [9.562, 9.841, 6.608], [0.811, 5.227, 11.375], [8.583, 8.67, 6.0], [1.035, 2.867, 12.605], [9.428, 8.986, 12.832], [3.155, 3.699, 8.163], [9.185, 4.072, 5.903], [5.356, 5.215, 10.614], [3.19, 6.916, 12.968], [0.954, 4.396, 14.757], [7.721, 7.281, 9.695], [2.905, 9.26, 7.896], [6.47, 6.334, 10.264], [1.946, 7.66, 9.976], [3.016, 8.724, 9.504], [1.441, 1.63, 7.599], [7.373, 2.01, 6.083], [2.531, 6.176, 7.613], [7.741, 3.559, 6.534], [5.068, 5.57, 7.893], [2.299, 7.861, 5.673], [6.284, 1.317, 8.354], [9.812, 8.114, 14.144], [1.528, 3.036, 9.931], [9.031, 6.412, 9.577], [5.719, 3.775, 9.883], [3.944, 1.259, 12.134], [8.574, 0.166, 7.625], [2.544, 1.458, 15.668], [7.752, 3.458, 8.19], [3.4, 10.258, 11.846], [6.74, 2.665, 9.282], [4.394, 5.888, 13.55], [8.385, 9.684, 11.797], [7.122, 0.737, 7.098], [2.515, 6.272, 5.996], [0.587, 4.054, 7.619], [2.856, 10.154, 10.329], [8.748, 4.021, 14.927], [3.817, 5.493, 10.04], [2.121, 0.061, 5.695], [1.067, 1.28, 6.03], [8.852, 1.875, 11.368], [4.037, 5.784, 5.519], [10.129, 0.573, 5.696], [2.646, 3.078, 16.255], [3.575, 5.255, 8.447], [0.416, 9.106, 7.12], [9.245, 0.334, 10.982], [7.108, 8.424, 6.699], [2.466, 5.836, 16.433], [5.492, 5.781, 6.332], [1.964, 9.177, 6.57], [7.761, 8.531, 10.779], [2.212, 9.573, 12.796], [1.657, 3.068, 8.335], [7.347, 8.009, 8.259], [0.705, 3.635, 11.224], [4.685, 9.414, 12.364], [6.373, 9.893, 6.54], [4.594, 8.427, 9.534], [3.563, 4.665, 14.29], [2.494, 8.259, 13.69], [0.985, 2.749, 5.321], [1.237, 5.369, 5.447], [7.431, 2.109, 10.599], [6.233, 7.219, 6.066], [6.572, 4.59, 6.006], [0.334, 4.105, 6.018], [1.043, 1.354, 15.05], [4.061, 1.511, 19.053], [2.357, 8.059, 20.859], [0.594, 3.126, 22.674], [4.106, 6.946, 21.145], [5.852, 5.539, 20.66], [3.64, 4.321, 18.54], [2.458, 0.736, 17.134], [7.61, 0.319, 22.611], [7.225, 2.789, 15.844], [4.102, 3.13, 22.672], [0.6, 0.317, 22.616], [4.1, 1.695, 21.147], [8.989, 2.062, 12.95], [0.606, 6.943, 21.152], [9.757, 5.036, 18.593], [7.598, 3.129, 22.67], [7.503, 1.578, 19.117], [9.114, 6.663, 14.042], [10.373, 9.823, 17.937], [5.445, 6.639, 14.511], [9.348, 4.278, 22.247], [5.976, 1.681, 16.901], [7.89, 5.86, 15.545], [2.344, 0.282, 20.662], [9.212, 1.262, 18.167], [0.511, 6.721, 19.063], [10.22, 2.754, 14.334], [2.348, 4.278, 22.247], [1.754, 9.985, 18.562], [5.85, 2.81, 20.852], [8.71, 8.256, 17.648], [4.098, 5.57, 22.613], [0.596, 1.692, 21.145], [4.112, 8.378, 22.674], [5.51, 0.646, 13.483], [0.713, 1.59, 18.987], [5.851, 4.28, 22.241], [7.606, 8.378, 22.672], [5.856, 8.062, 20.85], [5.263, 8.397, 15.837], [1.084, 4.3, 18.426], [9.349, 5.538, 20.666], [2.444, 6.096, 18.506], [7.741, 7.237, 19.02], [9.359, 9.531, 22.243], [9.359, 8.06, 20.858], [7.158, 7.649, 16.336], [3.722, 1.175, 14.682], [3.308, 8.476, 15.07], [0.611, 8.375, 22.679], [5.156, 9.242, 17.659], [2.52, 2.783, 18.422], [5.864, 0.5, 18.399], [7.601, 1.694, 21.141], [5.859, 9.528, 22.242], [7.795, 10.036, 17.732], [4.199, 6.824, 19.088], [5.853, 0.286, 20.66], [7.597, 5.571, 22.619], [7.606, 6.946, 21.146], [4.102, 0.319, 22.615], [2.347, 2.806, 20.862], [9.354, 0.285, 20.655], [2.342, 5.534, 20.664], [9.68, 3.155, 10.715], [5.106, 5.217, 12.22], [7.168, 10.44, 12.498], [6.386, 2.275, 14.17], [0.6, 5.567, 22.624], [2.357, 9.528, 22.247], [8.974, 1.441, 16.042], [9.348, 2.813, 20.853], [0.962, 7.746, 14.13], [6.049, 9.878, 14.959], [5.644, 8.573, 11.048], [4.854, 9.758, 8.257], [5.781, 7.831, 18.88], [0.304, 6.793, 10.1], [0.33, 5.718, 13.374], [9.044, 3.311, 17.941], [9.264, 6.184, 16.978], [2.431, 6.32, 11.162], [10.386, 0.01, 15.832], [5.295, 5.026, 18.91], [2.247, 8.273, 17.885], [7.828, 10.204, 15.669], [2.91, 2.45, 13.044], [1.938, 7.676, 16.156], [9.149, 4.582, 9.389], [6.629, 4.605, 16.383]]}, "structure_after_r2SCAN": {"cell_angstrom": [10.5, 10.5, 28.0], "elements": "Si O Si O O O O O O Si O O Si O O O Si O O O Si O O O Si O O O O O Si O Si Si Si Si Si Si O O O O O Si Si O O O Si O O Si O Si Si O O Si O Si O O O O Si O O O O O Si O O O O Hf O O O O Hf O O Hf O Hf Hf O O O O O Hf O Hf O Hf O Hf Hf Hf O Hf O Hf O Hf O Hf O O Hf O O Hf O Hf O O O O O O Hf Hf Hf Hf O O O O Hf O O O O O O O O O Hf O O O O Li Li Li Li Li O O Li Li Li O Li Li Li Li O", "tags": "110101100111101110000000111110101111000111001001001010011001101110010001122221121222121211112112111212122211222112112211121112211222222211112212111111111111111111", "positions_angstrom": [[2.36, 4.408, 15.314], [9.485, 8.757, 15.365], [9.562, 9.841, 6.608], [0.752, 5.159, 11.313], [8.583, 8.67, 6.0], [1.028, 2.775, 12.538], [9.478, 8.936, 12.698], [3.155, 3.699, 8.163], [9.185, 4.072, 5.903], [5.351, 5.168, 10.577], [3.206, 6.819, 12.847], [0.898, 4.256, 14.672], [7.72, 7.215, 9.657], [2.905, 9.26, 7.896], [6.463, 6.28, 10.213], [1.907, 7.603, 9.939], [2.989, 8.667, 9.49], [1.441, 1.63, 7.599], [7.373, 2.01, 6.083], [2.531, 6.176, 7.613], [7.741, 3.559, 6.534], [5.068, 5.57, 7.893], [2.299, 7.861, 5.673], [6.284, 1.317, 8.354], [9.813, 7.997, 13.982], [1.554, 2.996, 9.919], [9.02, 6.341, 9.494], [5.679, 3.739, 9.828], [3.952, 1.206, 12.03], [8.574, 0.166, 7.625], [2.541, 1.305, 15.525], [7.752, 3.458, 8.19], [3.393, 10.203, 11.795], [6.73, 2.655, 9.269], [4.366, 5.767, 13.464], [8.4, 9.624, 11.698], [7.122, 0.737, 7.098], [2.515, 6.272, 5.996], [0.587, 4.054, 7.619], [2.834, 10.1, 10.284], [8.71, 3.912, 14.76], [3.81, 5.478, 10.035], [2.121, 0.061, 5.695], [1.067, 1.28, 6.03], [8.856, 1.787, 11.276], [4.037, 5.784, 5.519], [10.129, 0.573, 5.696], [2.637, 2.928, 16.09], [3.575, 5.255, 8.447], [0.416, 9.106, 7.12], [9.218, 0.259, 10.815], [7.108, 8.424, 6.699], [2.464, 5.691, 16.269], [5.492, 5.781, 6.332], [1.964, 9.177, 6.57], [7.762, 8.442, 10.739], [2.203, 9.488, 12.717], [1.657, 3.068, 8.335], [7.347, 8.009, 8.259], [0.686, 3.561, 11.189], [4.673, 9.344, 12.289], [6.373, 9.893, 6.54], [4.564, 8.343, 9.499], [3.503, 4.528, 14.126], [2.492, 8.152, 13.575], [0.985, 2.749, 5.321], [1.237, 5.369, 5.447], [7.412, 2.101, 10.58], [6.233, 7.219, 6.066], [6.572, 4.59, 6.006], [0.334, 4.105, 6.018], [1.055, 1.191, 14.896], [4.034, 1.335, 18.866], [2.327, 7.86, 20.666], [0.564, 2.926, 22.481], [4.076, 6.746, 20.952], [5.822, 5.339, 20.467], [3.609, 4.153, 18.355], [2.457, 0.566, 16.972], [7.58, 0.119, 22.418], [7.22, 2.691, 15.761], [4.072, 2.93, 22.479], [0.571, 0.117, 22.424], [4.07, 1.495, 20.954], [9.007, 1.91, 12.851], [0.576, 6.743, 20.959], [9.709, 4.877, 18.388], [7.568, 2.929, 22.477], [7.483, 1.418, 18.929], [9.079, 6.568, 13.836], [10.368, 9.656, 17.757], [5.418, 6.5, 14.425], [9.318, 4.079, 22.054], [5.944, 1.543, 16.729], [7.846, 5.746, 15.358], [2.314, 0.083, 20.469], [9.201, 1.085, 18.009], [0.46, 6.554, 18.861], [10.172, 2.597, 14.281], [2.318, 4.078, 22.054], [1.754, 9.812, 18.396], [5.82, 2.61, 20.659], [8.727, 8.102, 17.488], [4.069, 5.37, 22.42], [0.566, 1.492, 20.952], [4.082, 8.178, 22.481], [5.528, 0.593, 13.399], [0.679, 1.415, 18.8], [5.821, 4.08, 22.048], [7.576, 8.179, 22.479], [5.827, 7.863, 20.657], [5.28, 8.294, 15.688], [1.032, 4.127, 18.214], [9.319, 5.339, 20.473], [2.415, 5.928, 18.331], [7.725, 7.056, 18.82], [9.329, 9.331, 22.05], [9.33, 7.86, 20.665], [7.159, 7.539, 16.157], [3.736, 1.04, 14.552], [3.299, 8.355, 14.953], [0.581, 8.176, 22.486], [5.148, 9.097, 17.501], [2.489, 2.626, 18.269], [5.843, 0.358, 18.226], [7.571, 1.495, 20.948], [5.829, 9.328, 22.049], [7.798, 9.886, 17.556], [4.175, 6.652, 18.884], [5.824, 0.086, 20.467], [7.567, 5.371, 22.426], [7.576, 6.746, 20.953], [4.073, 0.119, 22.422], [2.317, 2.607, 20.669], [9.325, 0.086, 20.462], [2.312, 5.334, 20.471], [9.686, 3.066, 10.627], [5.14, 5.106, 12.171], [7.176, 10.377, 12.374], [6.404, 2.216, 14.05], [0.57, 5.368, 22.431], [2.328, 9.328, 22.054], [8.99, 1.308, 15.854], [9.318, 2.613, 20.66], [0.957, 7.599, 13.96], [6.067, 9.78, 14.817], [5.644, 8.495, 11.013], [4.835, 9.724, 8.281], [5.759, 7.668, 18.704], [0.257, 6.748, 10.099], [0.264, 5.587, 13.315], [8.975, 3.151, 17.722], [9.242, 6.042, 16.775], [2.376, 6.249, 11.135], [10.406, -0.145, 15.689], [5.263, 4.91, 18.681], [2.216, 8.109, 17.712], [7.85, 10.08, 15.53], [2.908, 2.376, 12.957], [1.926, 7.519, 16.0], [9.171, 4.526, 9.38], [6.611, 4.508, 16.252]]}, "run_times": ["melt and quench of 2 cells with the learned potential PET-MAD, 64 runs (162 atoms): 2,382 to 5,534 s each on 4 vCPUs (AMD EPYC, Intel Xeon).", "r²SCAN relaxation, 125 runs (162 atoms): 84 to 815 s each on 16 vCPUs (AMD EPYC, Intel Xeon).", "HSE06 single point, 4 runs (162 atoms): 413 to 590 s each on 16 vCPUs (AMD EPYC)."]}